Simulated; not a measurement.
{"formula": "C2H10Li2N2O8S2", "space_group": "C2/c", "property": "relaxed structure and formation energy", "method": {"name": "r²SCAN+rVV10", "program": "dft", "known_error": "On molecular and organic crystals with hydrogen in our tests, none with a Hubbard U, it put 14 formation energies 0.1 eV per atom below their measured enthalpies, and made volumes 5% too small, on average. Its competing phases and elements may have used any of our builds. Put on one zero, their energies agreed within 0.13 meV per atom in nine of ten, but about one magnetic run in fifty ended in another state."}, "notes": ["The hull is built from a list of measured and predicted phases of these elements, in the same method. Most of those were relaxed by a learned potential and then loosely by DFT, which in a few left the potential's cell as it was.", "The formation energy leaves out zero-point energy, which matters with so much hydrogen, and in our tests those of compounds rich in N–H bonds lay 0.06 to 0.19 eV per atom below their measured enthalpies.", "An organic compound can lie far above the hull and still keep, since its bonds change only over high barriers.", "The groups are judged by their atoms' distances, and leave out bonds to metals.", "A label such as O1 counts that element's sites, in the structure's order.", "The formation energy is relative to bcc Li, graphite, O₂ molecules, N₂ molecules, H₂ molecules and orthorhombic S₈.", "Our list of phases has no other structure of this formula, so none was compared.", "The gap in r²SCAN+rVV10 is typically 20 to 30% too narrow, by our tests."], "structure": {"cell": {"a": 18.25, "b": 4.819, "c": 10.123, "beta": 99.85}, "sites": [["Li", "8f", 0.2469, 0.0544, 0.1494], ["C", "8f", 0.0127, 0.4904, 0.0753], ["O", "8f", 0.0883, 0.0312, 0.7872], ["O", "8f", 0.1592, 0.0262, 0.0133], ["O", "8f", 0.1639, 0.3658, 0.3674], ["O", "8f", 0.2234, 0.0637, 0.8225], ["N", "8f", 0.0948, 0.4855, 0.6068], ["H", "8f", -0.0024, 0.2912, 0.1148], ["H", "8f", 0.0111, 0.3424, 0.8726], ["H", "8f", 0.113, 0.2926, 0.5827], ["H", "8f", 0.1134, 0.4844, 0.2083], ["H", "8f", 0.1198, 0.3655, 0.0561], ["S", "8f", 0.1574, 0.0576, 0.3705]], "relaxed_in": "r²SCAN+rVV10", "before_relaxation": {"source": "a measured one from the Crystallography Open Database", "space_group": "C2/c", "cell": {"a": 18.59, "b": 4.904, "c": 10.167, "beta": 99.6}, "sites": [["Li", "8f", 0.2478, 0.0483, 0.1485], ["C", "8f", 0.0135, 0.4847, 0.0736], ["O", "8f", 0.0886, 0.0369, 0.7914], ["O", "8f", 0.1614, 0.0355, 0.0111], ["O", "8f", 0.1649, 0.3469, 0.3646], ["O", "8f", 0.22, 0.0772, 0.8173], ["N", "8f", 0.0936, 0.4824, 0.6045], ["H", "8f", 0.004, 0.294, 0.113], ["H", "8f", 0.006, 0.333, 0.877], ["H", "8f", 0.107, 0.324, 0.586], ["H", "8f", 0.111, 0.486, 0.188], ["H", "8f", 0.115, 0.409, 0.061], ["S", "8f", 0.1577, 0.0463, 0.3699]]}}, "values": {"formation_energy_eV_per_atom": -1.075, "energy_above_hull_meV_per_atom": 52, "cohesive_energy_eV_per_atom": 4.17, "band_gap_eV": 6.46, "gap_is_direct": false, "least_direct_gap_eV": 6.53, "density_g_per_cm3": 2.03, "volume_Å3_per_atom": 8.43, "magnetic_order": "none", "covalent_groups_of_non_metals_per_formula_unit": {"C2H10N2": 1, "SO4": 2}, "dimensions_of_bonding": 2, "is_polar": false, "nearest_neighbours_Å": {"N–H": 1.03, "C–H": 1.09, "O–S": 1.46, "Li–O": 1.9}, "neighbours": {"Li": "4 O (1 at 1.90, 2 at 1.93 and 1 at 1.96 Å) [LiO₄ tetrahedron, angles 104 to 121°]", "C": "2 H at 1.09 Å (109° apart), 1 N at 1.48 Å and 1 C at 1.52 Å (N–C–C 109°)", "O1": "1 S at 1.46 Å", "O2 and O3": "1 S at 1.49 to 1.50 Å and 1 Li at 1.90 to 1.93 Å", "O4": "1 S at 1.49 Å and 2 Li at 1.93 and 1.96 Å", "N": "3 H (2 at 1.03 and 1 at 1.04 Å) and 1 C at 1.48 Å", "H1 and H2": "1 C at 1.09 Å", "H3, H4 and H5": "1 N at 1.03 to 1.04 Å, facing 1 O at 1.81 to 1.94 Å (N–H···O 161 to 168°)", "S": "4 O (1 at 1.46, 2 at 1.49 and 1 at 1.50 Å)"}, "shortest_distances_of_other_pairs_Å": {"Li–Li": 3.14}, "lowest_mixture_of_other_formulas": [{"formula": "(NH4)2SO4", "space_group": "Pna2_1", "share_of_atoms": 0.577, "formation_energy_eV_per_atom": -0.92, "structure_is_from": "the Materials Project"}, {"formula": "Li2CO3", "space_group": "C2/c", "share_of_atoms": 0.231, "formation_energy_eV_per_atom": -2.05, "structure_is_from": "the Materials Project"}, {"formula": "H2O", "space_group": "R-3", "share_of_atoms": 0.115, "formation_energy_eV_per_atom": -1.067, "structure_is_from": "the Materials Project"}, {"formula": "C", "share_of_atoms": 0.038}, {"formula": "S", "share_of_atoms": 0.038}], "energy_above_that_mixture_meV_per_atom": 52}, "measured": ["Measured at an unlisted temperature: a = 18.590 Å, b = 4.904 Å, c = 10.167 Å and β = 99.60° (Held, Zeitschrift für Kristallographie - New Crystal Structures 218, 13, 2003; COD 8100299). The relaxed volume is 4.0% smaller. In the measured cell, the relaxed fractional coordinates put every atom but H within 0.10 Å of its measured place, and every H within 0.24 Å. A measured place of H is often rough, above all where it was found with X-rays, which hardly see H and put it too near the atom that it is bonded to.", "Measured: volume 8.79 Å³/atom (293 K, diffraction)."], "notes_on_the_results": {"notes": ["DFT reaches this structure both by itself and after a learned potential has taken the relaxation's first steps. No distortion of lower symmetry was looked for, except any that an order of spins or orbitals brings, so the crystal may be unstable against one.", "Through its 4 O, Li shares corners with 2 Li (Li–O–Li 108°) and 4 S. Through its 4 O, S shares corners with 4 Li. That count leaves out C and N.", "The strongest bonds, judged by their lengths, form layers and separate C₂H₁₀N₂ groups, and the shortest contact between those is O–H at 1.81 Å. Between atoms other than H it is O–N at 2.82 Å.", "The relaxed crystal is itself among the listed phases, and the Materials Project or the COD lists a sample in its space group.", "No moments survive from a start with parallel spins.", "The band gap is indirect, from the zone-boundary point k = (0.5, 0.5, 0) to Γ. The least direct gap lies at Γ. Here k is in the reciprocal axes of the conventional cell."]}, "run_times": {"relaxation_and_ground_state": ["The learned potential PET-MAD, first guess at the structure, which DFT may not use (52 atoms): 23 s on 4 vCPUs (AMD EPYC).", "r²SCAN+rVV10 single point, 2 runs (52 atoms, 25 k-points, spin-polarised): 12 to 15 s each on 16 vCPUs (AMD EPYC).", "r²SCAN+rVV10 relaxation, 4 runs (52 atoms): from 12 s (15 k-points, 5 steps) to 24 s (96 k-points, 2 steps) on 16 vCPUs (AMD EPYC), summing to 76 s.", "r²SCAN+rVV10 single point with band energies, 2 runs (52 atoms, 25 k-points): 9 s (bands at 14 k-points) and 23 s (bands at 62 k-points) on 16 vCPUs (AMD EPYC).", "Together these used 38 vCPU-minutes."]}}